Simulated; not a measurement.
{"material": "amorphous AlPO₄ on GaN", "family": "amorphous insulators on GaN and silicon carbide", "design": {"channel": "GaN", "host": "Al", "guest": "P", "share": 0.5, "nitrogen": 0}, "what": "one periodic stack of amorphous AlPO₄ and GaN(0001), with two interfaces", "formula": "Al20Ga120H18N120O89P20", "method": "Quenched from the melt with the learned potential PET-MAD, and partly relaxed in r²SCAN with the channel's inner planes held. The barriers use this stack's line-up, HSE06 edges for the channel, and dielectric-dependent PBE0 edges for the vibrating glass. The channel is two mirrored halves, whose backs are capped with hydrogen and face each other across a gap.", "check_against_measurements": {"summary": "Barriers for holes were compared with 18 photoemission values from three groups, mostly of simple oxides on GaN. A change of insulator within one group's values was 0.63 eV off, against 1.03 eV for predicting no change, but among the metal oxides alone it was hardly better than predicting no change. Barriers for electrons failed the same check (1.6 eV off, no better than no change), and oxynitrides, the interface's own dipole and the other properties are unchecked.", "properties": {"barrier for holes": {"bar": "missed, with an error in a change of 0.63 eV, where 0.5 was allowed and predicting no change gives 1.03", "least_change_taken_as_resolved": "0.65 eV"}}, "failed": {"barrier for electrons": "an error in a change of 1.63 eV, against a bar of 0.50 and 1.60 for predicting no change"}}, "known_limit": "Against 12 measured cases on GaN and SiC, ten of this method's conduction edges were within about 0.8 eV, as often high as low. MgO's was about 3 eV too low, and that of an oxide of Al and Ti 1.5 eV too high. So a change in the barrier for electrons between insulators was no better than predicting none.", "caveats": ["By our own rule, a cell is partly crystallised if its cations' strongest Bragg peak is over half a perfect crystal's. Glassy ones have 0.15 to 0.4 of it, and some lie between.", "The hybrid's gaps of these glasses can miss those of real films by about 2 eV either way. Silica's is 9.9 eV against a measured 8.9 (Afanas'ev and Stesmans, 2000), and MgO's barriers on GaN are 2.3 eV for holes and 0.1 for electrons, against a measured 1.2 and 2.8 (Supardan and colleagues, 2019)."], "against_photoemission": "This very pair wasn't compared. In the check's Al₂O₃ on GaN, the insulator's conduction edge over the channel's valence edge is 0.13 eV above the median of 3 series of measurements (whose values span 0.8 eV), and the barrier for holes is within 0.1 eV of the median of 2 series of measurements (whose values span 0.8 eV). In the check's Al₀.₆₄Ti₀.₃₆O₁.₆₈ on GaN, the insulator's conduction edge over the channel's valence edge is 1.55 eV above one group's measured value, and the barrier for holes is 0.66 eV above one group's measured value. This design may miss by another amount.", "quench_ps": 13.8, "partly_crystallised": false, "strongest_bragg_peak_of_the_cations": 0.259, "barriers_ev": {"electrons": 3.381, "holes": 2.53}, "r2scan_gap_at_one_k_point_ev": 1.046, "largest_force_left_ev_angstrom": 0.146, "structure_from_learned_potential": {"lattice_angstrom": [[9.567, 5.524, 0.0], [-9.567, 5.524, 0.0], [0.0, 0.0, 47.722]], "sites_fractional": [["Ga", 0.9967, 0.4949, 0.5896], ["Ga", 0.1647, 0.8256, 0.5893], ["Ga", 0.9985, 0.999, 0.5839], ["Ga", 0.1615, 0.329, 0.5872], ["Ga", 0.3346, 0.6655, 0.5891], ["Ga", 0.3316, 0.1719, 0.5865], ["Ga", 0.5023, 0.5023, 0.5902], ["Ga", 0.672, 0.8363, 0.59], ["Ga", 0.4968, 0.003, 0.5863], ["Ga", 0.6636, 0.3399, 0.5878], ["Ga", 0.8299, 0.6662, 0.5871], ["Ga", 0.823, 0.1673, 0.5878], ["N", 0.1661, 0.6612, 0.575], ["N", 0.3258, 0.9988, 0.5752], ["N", 0.1642, 0.1674, 0.5729], ["N", 0.3303, 0.496, 0.5758], ["N", 0.5026, 0.8356, 0.576], ["N", 0.4968, 0.3358, 0.5736], ["N", 0.6674, 0.6719, 0.5743], ["N", 0.8306, 0.0041, 0.5742], ["N", 0.6615, 0.1688, 0.5734], ["N", 0.8354, 0.502, 0.5746], ["N", 0.0024, 0.8311, 0.5741], ["N", 0.9956, 0.3292, 0.5751], ["Ga", 0.1666, 0.6656, 0.5341], ["Ga", 0.3315, 0.9995, 0.5338], ["Ga", 0.1669, 0.1674, 0.5326], ["Ga", 0.3337, 0.4995, 0.5343], ["Ga", 0.501, 0.8333, 0.5343], ["Ga", 0.5001, 0.3344, 0.5335], ["Ga", 0.6666, 0.6675, 0.5338], ["Ga", 0.8317, 0.0004, 0.5334], ["Ga", 0.6663, 0.1674, 0.5332], ["Ga", 0.8339, 0.5001, 0.5338], ["Ga", 0.0008, 0.8321, 0.5334], ["Ga", 0.9994, 0.3329, 0.5338], ["N", 0.0, 0.5, 0.5201], ["N", 0.1667, 0.8333, 0.5201], ["N", 0.0, 0.0, 0.5201], ["N", 0.1667, 0.3333, 0.5201], ["N", 0.3333, 0.6667, 0.5201], ["N", 0.3333, 0.1667, 0.5201], ["N", 0.5, 0.5, 0.5201], ["N", 0.6667, 0.8333, 0.5201], ["N", 0.5, 0.0, 0.5201], ["N", 0.6667, 0.3333, 0.5201], ["N", 0.8333, 0.6667, 0.5201], ["N", 0.8333, 0.1667, 0.5201], ["Ga", 0.0, 0.5, 0.4791], ["Ga", 0.1667, 0.8333, 0.4791], ["Ga", 0.0, 0.0, 0.4791], ["Ga", 0.1667, 0.3333, 0.4791], ["Ga", 0.3333, 0.6667, 0.4791], ["Ga", 0.3333, 0.1667, 0.4791], ["Ga", 0.5, 0.5, 0.4791], ["Ga", 0.6667, 0.8333, 0.4791], ["Ga", 0.5, 0.0, 0.4791], ["Ga", 0.6667, 0.3333, 0.4791], ["Ga", 0.8333, 0.6667, 0.4791], ["Ga", 0.8333, 0.1667, 0.4791], ["N", 0.1667, 0.6667, 0.4657], ["N", 0.3333, 1.0, 0.4657], ["N", 0.1667, 0.1667, 0.4657], ["N", 0.3333, 0.5, 0.4657], ["N", 0.5, 0.8333, 0.4657], ["N", 0.5, 0.3333, 0.4657], ["N", 0.6667, 0.6667, 0.4657], ["N", 0.8333, 1.0, 0.4657], ["N", 0.6667, 0.1667, 0.4657], ["N", 0.8333, 0.5, 0.4657], ["N", 0.0, 0.8333, 0.4657], ["N", 1.0, 0.3333, 0.4657], ["Ga", 0.1667, 0.6667, 0.4247], ["Ga", 0.3333, 1.0, 0.4247], ["Ga", 0.1667, 0.1667, 0.4247], ["Ga", 0.3333, 0.5, 0.4247], ["Ga", 0.5, 0.8333, 0.4247], ["Ga", 0.5, 0.3333, 0.4247], ["Ga", 0.6667, 0.6667, 0.4247], ["Ga", 0.8333, 1.0, 0.4247], ["Ga", 0.6667, 0.1667, 0.4247], ["Ga", 0.8333, 0.5, 0.4247], ["Ga", 0.0, 0.8333, 0.4247], ["Ga", 1.0, 0.3333, 0.4247], ["N", 0.0, 0.5, 0.4113], ["N", 0.1667, 0.8333, 0.4113], ["N", 0.0, 0.0, 0.4113], ["N", 0.1667, 0.3333, 0.4113], ["N", 0.3333, 0.6667, 0.4113], ["N", 0.3333, 0.1667, 0.4113], ["N", 0.5, 0.5, 0.4113], ["N", 0.6667, 0.8333, 0.4113], ["N", 0.5, 0.0, 0.4113], ["N", 0.6667, 0.3333, 0.4113], ["N", 0.8333, 0.6667, 0.4113], ["N", 0.8333, 0.1667, 0.4113], ["Ga", 0.0, 0.5, 0.3702], ["Ga", 0.1667, 0.8333, 0.3702], ["Ga", 0.0, 0.0, 0.3702], ["Ga", 0.1667, 0.3333, 0.3702], ["Ga", 0.3333, 0.6667, 0.3702], ["Ga", 0.3333, 0.1667, 0.3702], ["Ga", 0.5, 0.5, 0.3702], ["Ga", 0.6667, 0.8333, 0.3702], ["Ga", 0.5, 0.0, 0.3702], ["Ga", 0.6667, 0.3333, 0.3702], ["Ga", 0.8333, 0.6667, 0.3702], ["Ga", 0.8333, 0.1667, 0.3702], ["N", 0.1667, 0.6667, 0.3568], ["N", 0.3333, 1.0, 0.3568], ["N", 0.1667, 0.1667, 0.3568], ["N", 0.3333, 0.5, 0.3568], ["N", 0.5, 0.8333, 0.3568], ["N", 0.5, 0.3333, 0.3568], ["N", 0.6667, 0.6667, 0.3568], ["N", 0.8333, 1.0, 0.3568], ["N", 0.6667, 0.1667, 0.3568], ["N", 0.8333, 0.5, 0.3568], ["N", 0.0, 0.8333, 0.3568], ["N", 1.0, 0.3333, 0.3568], ["H", 0.3333, 1.0, 0.3355], ["H", 0.1667, 0.1667, 0.3355], ["H", 0.3333, 0.5, 0.3355], ["H", 0.5, 0.8333, 0.3355], ["H", 0.6667, 0.6667, 0.3355], ["H", 0.6667, 0.1667, 0.3355], ["H", 0.8333, 0.5, 0.3355], ["H", 0.0, 0.8333, 0.3355], ["H", 1.0, 0.3333, 0.3355], ["Ga", 0.0049, 0.5065, 0.0003], ["Ga", 0.1653, 0.8352, 0.0022], ["Ga", 0.9951, 0.9949, 0.0006], ["Ga", 0.1697, 0.3393, 0.0], ["Ga", 0.3374, 0.6688, 0.0053], ["Ga", 0.3347, 0.1681, 0.9969], ["Ga", 0.5059, 0.5029, 0.0012], ["Ga", 0.6688, 0.8358, 0.0024], ["Ga", 0.4993, 0.0007, 0.9992], ["Ga", 0.6672, 0.333, 0.9949], ["Ga", 0.8308, 0.6611, 0.0007], ["Ga", 0.8412, 0.1707, 0.0015], ["N", 0.1708, 0.6705, 0.0147], ["N", 0.334, 0.0019, 0.0132], ["N", 0.1653, 0.1668, 0.0109], ["N", 0.3372, 0.5008, 0.0152], ["N", 0.5035, 0.8388, 0.0142], ["N", 0.5026, 0.334, 0.012], ["N", 0.6675, 0.6698, 0.0145], ["N", 0.8347, 0.0021, 0.0147], ["N", 0.6695, 0.1653, 0.012], ["N", 0.8333, 0.493, 0.0132], ["N", 0.9966, 0.8305, 0.0145], ["N", 0.0056, 0.3412, 0.0137], ["Ga", 0.1661, 0.6668, 0.0553], ["Ga", 0.3339, 0.0009, 0.0541], ["Ga", 0.1673, 0.1667, 0.0533], ["Ga", 0.334, 0.4991, 0.0554], ["Ga", 0.5015, 0.8356, 0.0551], ["Ga", 0.5011, 0.3329, 0.0532], ["Ga", 0.6668, 0.6667, 0.0549], ["Ga", 0.8339, 0.0006, 0.0551], ["Ga", 0.6671, 0.1673, 0.0534], ["Ga", 0.8324, 0.4976, 0.0539], ["Ga", 0.9988, 0.8326, 0.0549], ["Ga", 0.0012, 0.335, 0.0545], ["N", 0.0, 0.5, 0.0678], ["N", 0.1667, 0.8333, 0.0678], ["N", 0.0, 0.0, 0.0678], ["N", 0.1667, 0.3333, 0.0678], ["N", 0.3333, 0.6667, 0.0678], ["N", 0.3333, 0.1667, 0.0678], ["N", 0.5, 0.5, 0.0678], ["N", 0.6667, 0.8333, 0.0678], ["N", 0.5, 0.0, 0.0678], ["N", 0.6667, 0.3333, 0.0678], ["N", 0.8333, 0.6667, 0.0678], ["N", 0.8333, 0.1667, 0.0678], ["Ga", 0.0, 0.5, 0.1088], ["Ga", 0.1667, 0.8333, 0.1088], ["Ga", 0.0, 0.0, 0.1088], ["Ga", 0.1667, 0.3333, 0.1088], ["Ga", 0.3333, 0.6667, 0.1088], ["Ga", 0.3333, 0.1667, 0.1088], ["Ga", 0.5, 0.5, 0.1088], ["Ga", 0.6667, 0.8333, 0.1088], ["Ga", 0.5, 0.0, 0.1088], ["Ga", 0.6667, 0.3333, 0.1088], ["Ga", 0.8333, 0.6667, 0.1088], ["Ga", 0.8333, 0.1667, 0.1088], ["N", 0.1667, 0.6667, 0.1223], ["N", 0.3333, 1.0, 0.1223], ["N", 0.1667, 0.1667, 0.1223], ["N", 0.3333, 0.5, 0.1223], ["N", 0.5, 0.8333, 0.1223], ["N", 0.5, 0.3333, 0.1223], ["N", 0.6667, 0.6667, 0.1223], ["N", 0.8333, 1.0, 0.1223], ["N", 0.6667, 0.1667, 0.1223], ["N", 0.8333, 0.5, 0.1223], ["N", 0.0, 0.8333, 0.1223], ["N", 1.0, 0.3333, 0.1223], ["Ga", 0.1667, 0.6667, 0.1633], ["Ga", 0.3333, 1.0, 0.1633], ["Ga", 0.1667, 0.1667, 0.1633], ["Ga", 0.3333, 0.5, 0.1633], ["Ga", 0.5, 0.8333, 0.1633], ["Ga", 0.5, 0.3333, 0.1633], ["Ga", 0.6667, 0.6667, 0.1633], ["Ga", 0.8333, 1.0, 0.1633], ["Ga", 0.6667, 0.1667, 0.1633], ["Ga", 0.8333, 0.5, 0.1633], ["Ga", 0.0, 0.8333, 0.1633], ["Ga", 1.0, 0.3333, 0.1633], ["N", 0.0, 0.5, 0.1767], ["N", 0.1667, 0.8333, 0.1767], ["N", 0.0, 0.0, 0.1767], ["N", 0.1667, 0.3333, 0.1767], ["N", 0.3333, 0.6667, 0.1767], ["N", 0.3333, 0.1667, 0.1767], ["N", 0.5, 0.5, 0.1767], ["N", 0.6667, 0.8333, 0.1767], ["N", 0.5, 0.0, 0.1767], ["N", 0.6667, 0.3333, 0.1767], ["N", 0.8333, 0.6667, 0.1767], ["N", 0.8333, 0.1667, 0.1767], ["Ga", 0.0, 0.5, 0.2177], ["Ga", 0.1667, 0.8333, 0.2177], ["Ga", 0.0, 0.0, 0.2177], ["Ga", 0.1667, 0.3333, 0.2177], ["Ga", 0.3333, 0.6667, 0.2177], ["Ga", 0.3333, 0.1667, 0.2177], ["Ga", 0.5, 0.5, 0.2177], ["Ga", 0.6667, 0.8333, 0.2177], ["Ga", 0.5, 0.0, 0.2177], ["Ga", 0.6667, 0.3333, 0.2177], ["Ga", 0.8333, 0.6667, 0.2177], ["Ga", 0.8333, 0.1667, 0.2177], ["N", 0.1667, 0.6667, 0.2311], ["N", 0.3333, 1.0, 0.2311], ["N", 0.1667, 0.1667, 0.2311], ["N", 0.3333, 0.5, 0.2311], ["N", 0.5, 0.8333, 0.2311], ["N", 0.5, 0.3333, 0.2311], ["N", 0.6667, 0.6667, 0.2311], ["N", 0.8333, 1.0, 0.2311], ["N", 0.6667, 0.1667, 0.2311], ["N", 0.8333, 0.5, 0.2311], ["N", 0.0, 0.8333, 0.2311], ["N", 1.0, 0.3333, 0.2311], ["H", 0.3333, 1.0, 0.2525], ["H", 0.1667, 0.1667, 0.2525], ["H", 0.3333, 0.5, 0.2525], ["H", 0.5, 0.8333, 0.2525], ["H", 0.6667, 0.6667, 0.2525], ["H", 0.6667, 0.1667, 0.2525], ["H", 0.8333, 0.5, 0.2525], ["H", 0.0, 0.8333, 0.2525], ["H", 1.0, 0.3333, 0.2525], ["P", 0.5147, 0.2459, 0.6935], ["O", 0.7235, 0.6563, 0.7702], ["P", 0.46, 0.8187, 0.8791], ["O", 0.5015, 0.4577, 0.7495], ["O", 0.9009, 0.0847, 0.6587], ["O", 0.6855, 0.8663, 0.7653], ["O", 0.8819, 0.8761, 0.795], ["O", 0.4494, 0.1054, 0.907], ["O", 0.3557, 0.6706, 0.8715], ["O", 0.0719, 0.5904, 0.8252], ["O", 0.6776, 0.8533, 0.9628], ["O", 0.8694, 0.6894, 0.6244], ["Al", 0.2335, 0.1306, 0.8476], ["O", 0.3394, 0.1495, 0.9596], ["O", 0.2396, 0.7409, 0.7454], ["P", 0.9617, 0.1756, 0.9362], ["P", 0.2089, 0.0476, 0.6874], ["Al", 0.3965, 0.8139, 0.9402], ["O", 0.2254, 0.6133, 0.6665], ["Al", 0.9785, 0.3025, 0.8818], ["O", 0.3065, 0.2021, 0.6242], ["O", 0.7125, 0.0651, 0.8164], ["O", 0.3069, 0.2934, 0.8301], ["O", 0.8587, 0.3101, 0.7241], ["O", 0.0004, 0.9993, 0.622], ["Al", 0.4761, 0.137, 0.9453], ["O", 0.6568, 0.3385, 0.625], ["Al", 0.801, 0.6259, 0.9327], ["O", 0.6872, 0.1663, 0.7695], ["O", 0.7635, 0.5871, 0.9669], ["O", 0.2554, 0.9732, 0.6669], ["O", 0.104, 0.5043, 0.7698], ["P", 0.0022, 0.3546, 0.7106], ["Al", 0.3411, 0.4434, 0.7601], ["O", 0.633, 0.2635, 0.9595], ["O", 0.0818, 0.0256, 0.8266], ["P", 0.1915, 0.5921, 0.7437], ["O", 0.1039, 0.9715, 0.7085], ["O", 0.7104, 0.5065, 0.9055], ["O", 0.2237, 0.2819, 0.7789], ["Al", 0.7178, 0.2881, 0.7422], ["O", 0.5571, 0.1681, 0.6724], ["O", 0.1998, 0.7903, 0.627], ["O", 0.126, 0.2829, 0.6296], ["Al", 0.207, 0.2445, 0.8998], ["O", 0.601, 0.8733, 0.8613], ["O", 0.2235, 0.7295, 0.9279], ["P", 0.9543, 0.8846, 0.8234], ["O", 0.5492, 0.6045, 0.8697], ["O", 0.3766, 0.6788, 0.9651], ["O", 0.4732, 0.6399, 0.6724], ["Al", 0.347, 0.5137, 0.8854], ["O", 0.4795, 0.5195, 0.9623], ["Al", 0.6617, 0.3991, 0.8221], ["O", 0.9336, 0.6422, 0.8624], ["O", 0.8302, 0.5409, 0.8157], ["P", 0.8609, 0.698, 0.6562], ["O", 0.0164, 0.4756, 0.6276], ["P", 0.9643, 0.6323, 0.8317], ["P", 0.8793, 0.9577, 0.6426], ["Al", 0.5645, 0.4636, 0.8832], ["O", 0.5022, 0.8466, 0.9098], ["O", 0.8003, 0.1959, 0.6268], ["O", 0.1358, 0.3703, 0.8203], ["O", 0.1617, 0.1375, 0.6676], ["P", 0.2582, 0.3602, 0.8072], ["O", 0.6343, 0.2352, 0.8155], ["O", 0.9377, 0.2745, 0.9189], ["P", 0.808, 0.887, 0.9454], ["O", 0.3912, 0.3747, 0.8947], ["O", 0.3526, 0.1646, 0.7004], ["O", 0.9329, 0.921, 0.9642], ["O", 0.3853, 0.6665, 0.6257], ["Al", 0.0922, 0.6282, 0.6488], ["O", 0.3702, 0.5064, 0.7974], ["Al", 0.7259, 0.0728, 0.8532], ["O", 0.0212, 0.787, 0.8206], ["P", 0.3816, 0.6868, 0.6579], ["O", 0.1191, 0.8052, 0.9646], ["O", 0.6342, 0.7295, 0.8116], ["O", 0.3895, 0.1176, 0.8552], ["O", 0.8447, 0.8354, 0.8469], ["O", 0.3063, 0.5503, 0.7404], ["O", 0.7215, 0.6167, 0.6697], ["Al", 0.5319, 0.516, 0.6611], ["O", 0.1673, 0.3727, 0.884], ["Al", 0.6553, 0.7468, 0.8475], ["O", 0.338, 0.3849, 0.6601], ["O", 0.7221, 0.4395, 0.7578], ["Al", 0.9609, 0.2691, 0.6468], ["O", 0.0872, 0.5191, 0.7179], ["O", 0.6163, 0.1268, 0.8699], ["O", 0.2175, 0.4169, 0.963], ["Al", 0.0515, 0.449, 0.803], ["O", 0.0458, 0.549, 0.9619], ["O", 0.4347, 0.8428, 0.6639], ["P", 0.7301, 0.1931, 0.7999], ["O", 0.7809, 0.7727, 0.9246], ["O", 0.5714, 0.4366, 0.7974], ["Al", 0.8132, 0.4817, 0.8788], ["Al", 0.3505, 0.9203, 0.6468], ["O", 0.9747, 0.6692, 0.6673], ["O", 0.6482, 0.4144, 0.8582], ["P", 0.3567, 0.534, 0.9523], ["P", 0.0882, 0.683, 0.9448], ["O", 0.3628, 0.5651, 0.9215], ["O", 0.9391, 0.1847, 0.9674], ["O", 0.1674, 0.1043, 0.8802], ["O", 0.9714, 0.6584, 0.9244], ["O", 0.8964, 0.393, 0.8738], ["P", 0.718, 0.785, 0.7842], ["O", 0.9004, 0.8574, 0.6632], ["O", 0.8866, 0.1386, 0.8667], ["O", 0.9753, 0.3517, 0.6785], ["O", 0.8794, 0.3135, 0.8032], ["O", 0.5528, 0.5306, 0.6253], ["P", 0.24, 0.2549, 0.6452], ["P", 0.626, 0.491, 0.7678], ["O", 0.4908, 0.0345, 0.6246], ["O", 0.5729, 0.2376, 0.7218], ["O", 0.4605, 0.9706, 0.9592], ["O", 0.0748, 0.282, 0.7205], ["O", 0.5481, 0.3885, 0.6845], ["P", 0.464, 0.0765, 0.8763], ["Al", 0.6376, 0.1894, 0.6389], ["O", 0.103, 0.1874, 0.9307], ["O", 0.3905, 0.9079, 0.8714], ["O", 0.8431, 0.02, 0.9272], ["O", 0.7357, 0.877, 0.628]]}, "structure_after_r2scan": {"lattice_angstrom": [[9.567, 5.524, 0.0], [-9.567, 5.524, 0.0], [0.0, 0.0, 47.722]], "sites_fractional": [["Ga", 0.9972, 0.4971, 0.5888], ["Ga", 0.1655, 0.8249, 0.5893], ["Ga", 0.9978, 0.9971, 0.5841], ["Ga", 0.1597, 0.3283, 0.5873], ["Ga", 0.3343, 0.6649, 0.5891], ["Ga", 0.3308, 0.171, 0.5866], ["Ga", 0.5012, 0.5005, 0.5899], ["Ga", 0.6706, 0.8346, 0.5897], ["Ga", 0.4969, 0.0018, 0.5862], ["Ga", 0.6637, 0.3386, 0.5879], ["Ga", 0.8296, 0.6643, 0.5869], ["Ga", 0.824, 0.1674, 0.588], ["N", 0.1676, 0.6624, 0.5744], ["N", 0.3261, 0.9986, 0.5753], ["N", 0.163, 0.1666, 0.5732], ["N", 0.3292, 0.495, 0.5758], ["N", 0.5022, 0.8346, 0.5756], ["N", 0.4966, 0.3339, 0.5736], ["N", 0.6669, 0.6704, 0.5744], ["N", 0.8304, 0.0032, 0.5744], ["N", 0.6622, 0.1678, 0.5735], ["N", 0.8339, 0.5007, 0.5741], ["N", 0.0022, 0.8301, 0.5742], ["N", 0.995, 0.3289, 0.5749], ["Ga", 0.1669, 0.6659, 0.5339], ["Ga", 0.3316, 0.9995, 0.5339], ["Ga", 0.1668, 0.1674, 0.5328], ["Ga", 0.3334, 0.4993, 0.5344], ["Ga", 0.5009, 0.8332, 0.5342], ["Ga", 0.5002, 0.334, 0.5335], ["Ga", 0.6667, 0.6674, 0.5339], ["Ga", 0.8317, 0.0004, 0.5336], ["Ga", 0.6664, 0.1674, 0.5333], ["Ga", 0.8336, 0.4999, 0.5337], ["Ga", 0.0008, 0.832, 0.5335], ["Ga", 0.9993, 0.3328, 0.5338], ["N", 0.0, 0.5, 0.5201], ["N", 0.1667, 0.8333, 0.5201], ["N", 0.0, 0.0, 0.5201], ["N", 0.1667, 0.3333, 0.5201], ["N", 0.3333, 0.6667, 0.5201], ["N", 0.3333, 0.1667, 0.5201], ["N", 0.5, 0.5, 0.5201], ["N", 0.6667, 0.8333, 0.5201], ["N", 0.5, 0.0, 0.5201], ["N", 0.6667, 0.3333, 0.5201], ["N", 0.8333, 0.6667, 0.5201], ["N", 0.8333, 0.1667, 0.5201], ["Ga", 0.0, 0.5, 0.4791], ["Ga", 0.1667, 0.8333, 0.4791], ["Ga", 0.0, 0.0, 0.4791], ["Ga", 0.1667, 0.3333, 0.4791], ["Ga", 0.3333, 0.6667, 0.4791], ["Ga", 0.3333, 0.1667, 0.4791], ["Ga", 0.5, 0.5, 0.4791], ["Ga", 0.6667, 0.8333, 0.4791], ["Ga", 0.5, 0.0, 0.4791], ["Ga", 0.6667, 0.3333, 0.4791], ["Ga", 0.8333, 0.6667, 0.4791], ["Ga", 0.8333, 0.1667, 0.4791], ["N", 0.1667, 0.6667, 0.4657], ["N", 0.3333, 1.0, 0.4657], ["N", 0.1667, 0.1667, 0.4657], ["N", 0.3333, 0.5, 0.4657], ["N", 0.5, 0.8333, 0.4657], ["N", 0.5, 0.3333, 0.4657], ["N", 0.6667, 0.6667, 0.4657], ["N", 0.8333, 1.0, 0.4657], ["N", 0.6667, 0.1667, 0.4657], ["N", 0.8333, 0.5, 0.4657], ["N", 0.0, 0.8333, 0.4657], ["N", 1.0, 0.3333, 0.4657], ["Ga", 0.1667, 0.6667, 0.4247], ["Ga", 0.3333, 1.0, 0.4247], ["Ga", 0.1667, 0.1667, 0.4247], ["Ga", 0.3333, 0.5, 0.4247], ["Ga", 0.5, 0.8333, 0.4247], ["Ga", 0.5, 0.3333, 0.4247], ["Ga", 0.6667, 0.6667, 0.4247], ["Ga", 0.8333, 1.0, 0.4247], ["Ga", 0.6667, 0.1667, 0.4247], ["Ga", 0.8333, 0.5, 0.4247], ["Ga", 0.0, 0.8333, 0.4247], ["Ga", 1.0, 0.3333, 0.4247], ["N", 0.0, 0.5, 0.4113], ["N", 0.1667, 0.8333, 0.4113], ["N", 0.0, 0.0, 0.4113], ["N", 0.1667, 0.3333, 0.4113], ["N", 0.3333, 0.6667, 0.4113], ["N", 0.3333, 0.1667, 0.4113], ["N", 0.5, 0.5, 0.4113], ["N", 0.6667, 0.8333, 0.4113], ["N", 0.5, 0.0, 0.4113], ["N", 0.6667, 0.3333, 0.4113], ["N", 0.8333, 0.6667, 0.4113], ["N", 0.8333, 0.1667, 0.4113], ["Ga", 0.0, 0.5, 0.3702], ["Ga", 0.1667, 0.8333, 0.3702], ["Ga", 0.0, 0.0, 0.3702], ["Ga", 0.1667, 0.3333, 0.3702], ["Ga", 0.3333, 0.6667, 0.3702], ["Ga", 0.3333, 0.1667, 0.3702], ["Ga", 0.5, 0.5, 0.3702], ["Ga", 0.6667, 0.8333, 0.3702], ["Ga", 0.5, 0.0, 0.3702], ["Ga", 0.6667, 0.3333, 0.3702], ["Ga", 0.8333, 0.6667, 0.3702], ["Ga", 0.8333, 0.1667, 0.3702], ["N", 0.1667, 0.6667, 0.3568], ["N", 0.3333, 1.0, 0.3568], ["N", 0.1667, 0.1667, 0.3568], ["N", 0.3333, 0.5, 0.3568], ["N", 0.5, 0.8333, 0.3568], ["N", 0.5, 0.3333, 0.3568], ["N", 0.6667, 0.6667, 0.3568], ["N", 0.8333, 1.0, 0.3568], ["N", 0.6667, 0.1667, 0.3568], ["N", 0.8333, 0.5, 0.3568], ["N", 0.0, 0.8333, 0.3568], ["N", 1.0, 0.3333, 0.3568], ["H", 0.3333, 1.0, 0.3355], ["H", 0.1667, 0.1667, 0.3355], ["H", 0.3333, 0.5, 0.3355], ["H", 0.5, 0.8333, 0.3355], ["H", 0.6667, 0.6667, 0.3355], ["H", 0.6667, 0.1667, 0.3355], ["H", 0.8333, 0.5, 0.3355], ["H", 0.0, 0.8333, 0.3355], ["H", 1.0, 0.3333, 0.3355], ["Ga", 0.0038, 0.5066, 0.0], ["Ga", 0.1649, 0.8353, 0.0023], ["Ga", 0.9939, 0.9941, 0.0003], ["Ga", 0.1685, 0.3386, 0.0002], ["Ga", 0.3367, 0.6684, 0.0054], ["Ga", 0.3336, 0.1675, 0.9967], ["Ga", 0.5046, 0.5023, 0.0011], ["Ga", 0.6681, 0.8355, 0.0023], ["Ga", 0.4985, 0.0003, 0.9992], ["Ga", 0.6655, 0.3314, 0.9949], ["Ga", 0.8292, 0.6602, 0.0005], ["Ga", 0.8402, 0.1705, 0.0016], ["N", 0.17, 0.6701, 0.0146], ["N", 0.3337, 0.0019, 0.0133], ["N", 0.164, 0.1662, 0.0109], ["N", 0.3364, 0.5005, 0.0153], ["N", 0.5029, 0.8384, 0.0142], ["N", 0.5015, 0.3338, 0.012], ["N", 0.6665, 0.6693, 0.0144], ["N", 0.8342, 0.0018, 0.0146], ["N", 0.6687, 0.1648, 0.012], ["N", 0.8322, 0.4927, 0.0131], ["N", 0.9959, 0.8301, 0.0143], ["N", 0.0047, 0.3412, 0.0137], ["Ga", 0.1659, 0.6667, 0.0553], ["Ga", 0.334, 0.0011, 0.0541], ["Ga", 0.1671, 0.1666, 0.0533], ["Ga", 0.334, 0.4991, 0.0555], ["Ga", 0.5015, 0.8357, 0.0551], ["Ga", 0.5009, 0.3329, 0.0532], ["Ga", 0.6666, 0.6666, 0.0549], ["Ga", 0.8339, 0.0005, 0.0551], ["Ga", 0.6669, 0.1671, 0.0535], ["Ga", 0.8322, 0.4976, 0.0538], ["Ga", 0.9987, 0.8326, 0.0548], ["Ga", 0.0011, 0.3352, 0.0545], ["N", 0.0, 0.5, 0.0678], ["N", 0.1667, 0.8333, 0.0678], ["N", 0.0, 0.0, 0.0678], ["N", 0.1667, 0.3333, 0.0678], ["N", 0.3333, 0.6667, 0.0678], ["N", 0.3333, 0.1667, 0.0678], ["N", 0.5, 0.5, 0.0678], ["N", 0.6667, 0.8333, 0.0678], ["N", 0.5, 0.0, 0.0678], ["N", 0.6667, 0.3333, 0.0678], ["N", 0.8333, 0.6667, 0.0678], ["N", 0.8333, 0.1667, 0.0678], ["Ga", 0.0, 0.5, 0.1088], ["Ga", 0.1667, 0.8333, 0.1088], ["Ga", 0.0, 0.0, 0.1088], ["Ga", 0.1667, 0.3333, 0.1088], ["Ga", 0.3333, 0.6667, 0.1088], ["Ga", 0.3333, 0.1667, 0.1088], ["Ga", 0.5, 0.5, 0.1088], ["Ga", 0.6667, 0.8333, 0.1088], ["Ga", 0.5, 0.0, 0.1088], ["Ga", 0.6667, 0.3333, 0.1088], ["Ga", 0.8333, 0.6667, 0.1088], ["Ga", 0.8333, 0.1667, 0.1088], ["N", 0.1667, 0.6667, 0.1223], ["N", 0.3333, 1.0, 0.1223], ["N", 0.1667, 0.1667, 0.1223], ["N", 0.3333, 0.5, 0.1223], ["N", 0.5, 0.8333, 0.1223], ["N", 0.5, 0.3333, 0.1223], ["N", 0.6667, 0.6667, 0.1223], ["N", 0.8333, 1.0, 0.1223], ["N", 0.6667, 0.1667, 0.1223], ["N", 0.8333, 0.5, 0.1223], ["N", 0.0, 0.8333, 0.1223], ["N", 1.0, 0.3333, 0.1223], ["Ga", 0.1667, 0.6667, 0.1633], ["Ga", 0.3333, 1.0, 0.1633], ["Ga", 0.1667, 0.1667, 0.1633], ["Ga", 0.3333, 0.5, 0.1633], ["Ga", 0.5, 0.8333, 0.1633], ["Ga", 0.5, 0.3333, 0.1633], ["Ga", 0.6667, 0.6667, 0.1633], ["Ga", 0.8333, 1.0, 0.1633], ["Ga", 0.6667, 0.1667, 0.1633], ["Ga", 0.8333, 0.5, 0.1633], ["Ga", 0.0, 0.8333, 0.1633], ["Ga", 1.0, 0.3333, 0.1633], ["N", 0.0, 0.5, 0.1767], ["N", 0.1667, 0.8333, 0.1767], ["N", 0.0, 0.0, 0.1767], ["N", 0.1667, 0.3333, 0.1767], ["N", 0.3333, 0.6667, 0.1767], ["N", 0.3333, 0.1667, 0.1767], ["N", 0.5, 0.5, 0.1767], ["N", 0.6667, 0.8333, 0.1767], ["N", 0.5, 0.0, 0.1767], ["N", 0.6667, 0.3333, 0.1767], ["N", 0.8333, 0.6667, 0.1767], ["N", 0.8333, 0.1667, 0.1767], ["Ga", 0.0, 0.5, 0.2177], ["Ga", 0.1667, 0.8333, 0.2177], ["Ga", 0.0, 0.0, 0.2177], ["Ga", 0.1667, 0.3333, 0.2177], ["Ga", 0.3333, 0.6667, 0.2177], ["Ga", 0.3333, 0.1667, 0.2177], ["Ga", 0.5, 0.5, 0.2177], ["Ga", 0.6667, 0.8333, 0.2177], ["Ga", 0.5, 0.0, 0.2177], ["Ga", 0.6667, 0.3333, 0.2177], ["Ga", 0.8333, 0.6667, 0.2177], ["Ga", 0.8333, 0.1667, 0.2177], ["N", 0.1667, 0.6667, 0.2311], ["N", 0.3333, 1.0, 0.2311], ["N", 0.1667, 0.1667, 0.2311], ["N", 0.3333, 0.5, 0.2311], ["N", 0.5, 0.8333, 0.2311], ["N", 0.5, 0.3333, 0.2311], ["N", 0.6667, 0.6667, 0.2311], ["N", 0.8333, 1.0, 0.2311], ["N", 0.6667, 0.1667, 0.2311], ["N", 0.8333, 0.5, 0.2311], ["N", 0.0, 0.8333, 0.2311], ["N", 1.0, 0.3333, 0.2311], ["H", 0.3333, 1.0, 0.2525], ["H", 0.1667, 0.1667, 0.2525], ["H", 0.3333, 0.5, 0.2525], ["H", 0.5, 0.8333, 0.2525], ["H", 0.6667, 0.6667, 0.2525], ["H", 0.6667, 0.1667, 0.2525], ["H", 0.8333, 0.5, 0.2525], ["H", 0.0, 0.8333, 0.2525], ["H", 1.0, 0.3333, 0.2525], ["P", 0.5102, 0.2371, 0.6933], ["O", 0.7205, 0.6466, 0.7738], ["P", 0.4543, 0.814, 0.8796], ["O", 0.497, 0.4621, 0.7505], ["O", 0.8908, 0.0637, 0.6605], ["O", 0.6562, 0.8384, 0.766], ["O", 0.8656, 0.8773, 0.7959], ["O", 0.4471, 0.103, 0.907], ["O", 0.3504, 0.6661, 0.8719], ["O", 0.0577, 0.5853, 0.8239], ["O", 0.6755, 0.8524, 0.9627], ["O", 0.8743, 0.6798, 0.6241], ["Al", 0.2242, 0.1236, 0.8478], ["O", 0.3375, 0.1495, 0.9594], ["O", 0.2234, 0.7325, 0.7452], ["P", 0.956, 0.1752, 0.936], ["P", 0.2054, 0.0396, 0.687], ["Al", 0.394, 0.8128, 0.9406], ["O", 0.2275, 0.6064, 0.6654], ["Al", 0.9747, 0.2997, 0.8813], ["O", 0.3039, 0.1993, 0.6245], ["O", 0.7038, 0.0571, 0.8168], ["O", 0.2944, 0.2871, 0.8307], ["O", 0.8493, 0.3078, 0.724], ["O", 0.996, 0.9937, 0.6222], ["Al", 0.4734, 0.1354, 0.9452], ["O", 0.6608, 0.3337, 0.6251], ["Al", 0.8023, 0.6292, 0.9321], ["O", 0.6822, 0.1558, 0.7694], ["O", 0.7661, 0.5925, 0.9664], ["O", 0.2535, 0.9711, 0.6654], ["O", 0.0884, 0.4946, 0.7694], ["P", 0.9928, 0.3459, 0.7114], ["Al", 0.3351, 0.4439, 0.7614], ["O", 0.63, 0.2635, 0.9594], ["O", 0.0752, 0.0159, 0.8263], ["P", 0.179, 0.5847, 0.7438], ["O", 0.1012, 0.9592, 0.7078], ["O", 0.7097, 0.5052, 0.9058], ["O", 0.2183, 0.2798, 0.7793], ["Al", 0.7087, 0.28, 0.7429], ["O", 0.5521, 0.1582, 0.6723], ["O", 0.2048, 0.7897, 0.6269], ["O", 0.1203, 0.2746, 0.6307], ["Al", 0.2012, 0.2395, 0.8998], ["O", 0.5952, 0.8685, 0.862], ["O", 0.222, 0.7268, 0.9277], ["P", 0.9424, 0.8793, 0.8234], ["O", 0.5436, 0.5982, 0.871], ["O", 0.3741, 0.6768, 0.9651], ["O", 0.476, 0.6362, 0.6718], ["Al", 0.3429, 0.5092, 0.8858], ["O", 0.4757, 0.5163, 0.9623], ["Al", 0.6424, 0.383, 0.8231], ["O", 0.9202, 0.6361, 0.8617], ["O", 0.8109, 0.5234, 0.8165], ["P", 0.8613, 0.6855, 0.6559], ["O", 0.0188, 0.4829, 0.626], ["P", 0.9472, 0.6221, 0.8309], ["P", 0.8745, 0.9424, 0.643], ["Al", 0.5588, 0.4572, 0.8847], ["O", 0.4975, 0.843, 0.9102], ["O", 0.8005, 0.186, 0.6276], ["O", 0.1219, 0.3622, 0.8201], ["O", 0.1569, 0.1305, 0.6679], ["P", 0.2473, 0.3551, 0.8079], ["O", 0.6173, 0.2217, 0.8145], ["O", 0.9313, 0.2728, 0.9185], ["P", 0.8053, 0.8869, 0.9452], ["O", 0.3852, 0.3684, 0.8956], ["O", 0.3484, 0.1561, 0.7], ["O", 0.9319, 0.9225, 0.9635], ["O", 0.3945, 0.6732, 0.6253], ["Al", 0.0963, 0.627, 0.6481], ["O", 0.3589, 0.5033, 0.7988], ["Al", 0.7203, 0.0679, 0.8534], ["O", 0.9968, 0.7729, 0.8185], ["P", 0.3847, 0.6844, 0.6577], ["O", 0.1276, 0.811, 0.9643], ["O", 0.6232, 0.7165, 0.8137], ["O", 0.3808, 0.1109, 0.8553], ["O", 0.8379, 0.8338, 0.8477], ["O", 0.296, 0.546, 0.7411], ["O", 0.7203, 0.6041, 0.6685], ["Al", 0.5293, 0.508, 0.6609], ["O", 0.1629, 0.3685, 0.8838], ["Al", 0.6498, 0.7419, 0.8493], ["O", 0.3342, 0.3789, 0.661], ["O", 0.7077, 0.4273, 0.759], ["Al", 0.9524, 0.2412, 0.6492], ["O", 0.08, 0.5116, 0.7172], ["O", 0.6092, 0.1219, 0.8692], ["O", 0.2134, 0.4148, 0.9631], ["Al", 0.038, 0.4409, 0.8027], ["O", 0.0396, 0.5506, 0.9616], ["O", 0.4341, 0.8387, 0.6649], ["P", 0.7185, 0.1836, 0.8001], ["O", 0.7771, 0.7731, 0.924], ["O", 0.5538, 0.4224, 0.7982], ["Al", 0.8055, 0.4745, 0.8785], ["Al", 0.354, 0.9185, 0.6472], ["O", 0.9762, 0.6609, 0.6676], ["O", 0.6358, 0.4011, 0.8594], ["P", 0.3531, 0.5316, 0.9525], ["P", 0.0883, 0.6865, 0.9447], ["O", 0.3582, 0.5605, 0.9217], ["O", 0.9331, 0.1848, 0.9671], ["O", 0.1596, 0.0981, 0.8805], ["O", 0.9744, 0.6683, 0.9242], ["O", 0.894, 0.3914, 0.8732], ["P", 0.7027, 0.7722, 0.7859], ["O", 0.9002, 0.8441, 0.6629], ["O", 0.8814, 0.135, 0.8667], ["O", 0.9692, 0.3364, 0.679], ["O", 0.8658, 0.3067, 0.804], ["O", 0.5466, 0.5173, 0.6251], ["P", 0.2369, 0.2495, 0.6458], ["P", 0.6161, 0.4834, 0.7694], ["O", 0.493, 0.0303, 0.6245], ["O", 0.5674, 0.2301, 0.7216], ["O", 0.4595, 0.9702, 0.9593], ["O", 0.0622, 0.2728, 0.7226], ["O", 0.5444, 0.3789, 0.6838], ["P", 0.4575, 0.0716, 0.8763], ["Al", 0.6387, 0.1846, 0.6392], ["O", 0.0965, 0.1861, 0.9305], ["O", 0.3847, 0.9031, 0.8717], ["O", 0.8375, 0.0193, 0.927], ["O", 0.7329, 0.862, 0.6279]]}, "definitions": "The barrier for holes is the channel's valence edge less the insulator's, and that for electrons is the insulator's conduction edge less the channel's. By our own rule, the glass's valence edge passes over one filled level for every 20 anions, which in oxides usually puts it 0.2 to 0.7 eV under the highest, and with nitrogen can put it further. Its conduction edge passes over up to as many empty levels that are spread over fewer than ten atoms.", "run_times": ["r²SCAN and HSE06 on the channel's crystal (4 atoms): 11 s on 16 vCPUs (Intel Xeon).", "melt, quench and vibrations of the glass with PET-MAD, 6 runs (114 atoms): 1,860 to 2,666 s each on 4 vCPUs (AMD EPYC, Intel Xeon).", "r²SCAN relaxation of the glass in the DFT code, 6 runs (114 atoms): 264 to 468 s each on 16 vCPUs (AMD EPYC, Intel Xeon).", "levels of the glass in the DFT code, once with HSE06 and twice with dielectric-dependent PBE0, 6 runs (114 atoms): 201 to 422 s each on 16 vCPUs (AMD EPYC).", "melt and quench of the insulator on the channel with PET-MAD, 10 runs (297 atoms): 1,258 to 1,915 s each on 16 vCPUs (AMD EPYC).", "r²SCAN relaxation of the stack in the DFT code, 10 runs (387 atoms): 338 to 1,121 s each on 16 vCPUs (AMD EPYC, Intel Xeon)."]}